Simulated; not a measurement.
{"step": "Ru(acac)3* → Ru(CH3C(O)CHC(CH2)O)(acac)2* + H*", "covered_by": "C2H5*, 5 in the cell, or 3.1 a nm²", "abbreviations": {"acac": "acetylacetonate, C5H7O2"}, "face": "Ru(0001)", "about": "Part of a network of reactions for the thermal atomic layer deposition of Ru on itself. The slab was cut from the crystal at rev-vdW-DF2's lattice (a = 2.711, c = 4.276 Å), and is 6.4 Å thick, with its lowest 50% of atoms held. In rev-vdW-DF2's tests of this slab with Cl, CO and an adatom, a finer k-mesh than the energies' moved an energy of adsorption by up to 0.01 eV (0.5%), a wider cell (where the site was the same) by 0.01 eV (0.6%), and more held layers by 0.07 eV (3.3%), where the percentages are of those energies' mean size.", "method": "Plane-wave PAW DFT in our DFT code. rev-vdW-DF2 made the structures and vibrations, from starts that learned potentials proposed, and r²SCAN+rVV10, optB88-vdW and RPBE are single points on those structures. optB88-vdW is close kin to rev-vdW-DF2, so their agreement shows little. RPBE has no dispersion, so it binds large fragments too weakly, to the slab and to each other. A star marks what is adsorbed. Energies are electronic, with no zero-point energy unless they say so. PET-MAD ran with D3 dispersion. The slab is Ru100, with its lowest 50 atoms held, in a cell of 1.59 nm² by 27.5 Å, with a dipole correction. Its k-mesh is 2×2 shifted for structures and 3×3 shifted for energies, which are extrapolated from a Gaussian smearing of 0.2 eV. Each energy had a search for lower electronic states. rev-vdW-DF2's also tested for a magnet, and the other methods have spin only where it found one. In a bond or a structure the slab's atoms are marked (s) and the layer's (l), and z is from the slab's highest atom under the layer alone. Atoms count as bonded within 1.22 times the sum of their covalent radii plus 0.1 Å, and hollows of different stacking aren't told apart. Wavenumbers are with the slab held still, so by the reduced mass the stretch of a bond to one of its atoms is too low, by up to about half where that atom is much the lighter. The layer is held still too, so the stretch of a heavy atom's bond to one of its light atoms can be several times too low. The layer's copies are spectators, and whatever the equation names is added to them. Every structure has that same count, which stay whole on the slab but are arranged anew, and its energy is taken against the layer alone, as its own search arranged it, which needn't be the lowest way. What is added can squeeze the spectators into the rest of a small cell, which can cost more than on a wide face at this coverage. Only a metal atom that is added, bare or in a complex, may bond to spectators, and not if one of its ligands is their like. Any other bond to one counts as another species, and so as another step. Whether such a layer would form, or last at a process's temperature, isn't tested here. Each reactant and product is at its lowest found, in a cell of its own with the whole layer. But Ru(acac)3* was sought by landing the free molecule, so a lower form may lie behind a barrier. A path may pass through such a form, and the values still count from the given one.", "the_layer_alone_in_rev-vdW-DF2": {"copies_by_their_bonds": {"C to 3 Ru; H to 1 Ru (×2)": 4, "C to 2 Ru; H to 1 Ru": 1}}, "search": "The learned potential PET-MAD began 18 scans and 40 guesses with the bonds half made, tried tops in 64 further arrangements of the spectators, and refined the lowest. DFT tried 3 of its lowest paths, and a lower one may exist. Moves between sites, of the spectators too, are taken to be faster than the step.", "known_errors": ["Against 15 barriers of small molecules on Ru, Rh, Ir and NiAl, derived from measurements (three are those of functionals that match molecular beams, one of them RPBE), the mean absolute error was 0.41 eV (46% of the mean size) in rev-vdW-DF2, 0.50 (55%) in r²SCAN+rVV10, 0.35 (39%) in optB88-vdW and 0.16 (18%) in RPBE. On average rev-vdW-DF2 put the 7 from the gas 0.56 eV (77%) too low, the 5 splittings on the surface 0.29 eV (31%) too low and the 3 recombinations 0.28 eV (22%) too high. In rev-vdW-DF2, 29 differences between them of over 0.2 eV (0.87 on average) were 58% off, and 86% had the right sign. So rev-vdW-DF2 missed our pass mark (0.2 eV and 25%, with differences under 50% off and 85% right in sign). RPBE met it. Trends between faces are barely tested. No measured case had a halogen, a precursor or a large ligand, or was on Mo or a silicide.", "In all 26 whole reactions that were checked against tabulated enthalpies (of metal halides, carbonyls and RuO₄), all four methods put the way from the gaseous precursor to the film too far uphill, by a mean 1.6 to 1.9 eV a molecule (47% to 57% of the mean size). Their spread doesn't show this error, and how it's shared among the steps is unknown.", "That check is of clean faces. Among spectators only two values were checked, water's binding among O on Ru and CO's barrier to burning among O on Rh (with 0.44 of a layer, against the measured 0.5), and the mean absolute error was 0.18 eV (20% of the mean size) in rev-vdW-DF2, 0.33 (37%) in r²SCAN+rVV10, 0.18 (21%) in optB88-vdW and 0.27 (30%) in RPBE. These are too few for a pass.", "A lower arrangement may exist. A fragment that is no step's reactant has seldom had such a start.", "Of 161 random states and tops on covered faces, a search twice as long from another seed found one lower by over 0.1 eV for 29 (18%), by 1.12 eV at most, and only a higher one for 25. It found one for 1 of the 2 that had none.", "In 14 random cases with no spin in the narrower cells, VASP's r²SCAN+rVV10 gave the saddles' heights over their two ends within 0.008 eV of this program's on average (1.0% of their mean size), and 0.04 eV at worst."], "outcome": "The top is a saddle that was converged on DFT's forces, with a negative curvature along its mode. DFT relaxations from its two sides gave the structures before and after it. Those could stop at 0.05 eV/Å, so either may be a shelf and no true minimum.", "top_above_the_reactants_eV": {"covered": {"rev-vdW-DF2": 0.5, "r²SCAN+rVV10": 0.53, "optB88-vdW": 0.53, "RPBE": 0.63, "range": "0.13 eV, 24% of their mean size (0.03 eV without RPBE)"}, "clean": {"rev-vdW-DF2": 0.24, "r²SCAN+rVV10": 0.13, "optB88-vdW": 0.34, "RPBE": 0.28}}, "top_above_the_free_molecule_eV": {"covered": {"rev-vdW-DF2": -2.13, "r²SCAN+rVV10": -2.71, "optB88-vdW": -2.35, "RPBE": 2.6, "range": "5.31 eV, 217% of their mean size (0.58 eV without RPBE)", "signs": "differ, but only by RPBE's"}, "clean": {"rev-vdW-DF2": -3.06, "r²SCAN+rVV10": -3.75, "optB88-vdW": -2.89, "RPBE": 1.29}}, "rise_of_the_top_from_the_clean_face_eV": {"rev-vdW-DF2": 0.93, "r²SCAN+rVV10": 1.04, "optB88-vdW": 0.54, "RPBE": 1.31, "range": "0.77 eV, 81% of their mean size (0.50 eV without RPBE)", "signs": "agree"}, "rates": {"about": "By transition-state theory, at kT/h over the highest in free energy of the top and the two sides, with no tunnelling, diffusion or count of equivalent paths. Where two fragments meet, a constant is per site, and is to be multiplied by both coverages. The adsorbate's atoms vibrate harmonically on a rigid slab, with imaginary modes and those under 50 cm⁻¹ raised to that, which understates the entropy of what is loosely bound. They leave out the layer's own vibrations and the entropy of its arrangements. The products apart have no energy here, so no rise to them is counted.", "°C": [200, 300, 400], "forward": {"rev-vdW-DF2_zero_point_change_to_the_top_eV": -0.13, "rev-vdW-DF2_prefactor_over_the_top_at_300_°C_per_s": "4.0e+12", "log10_rate_constant_per_s": {"rev-vdW-DF2": [8.6, 9.4, 9.9], "r²SCAN+rVV10": [8.4, 9.1, 9.7], "optB88-vdW": [8.3, 9.1, 9.7], "RPBE": [7.3, 8.3, 9.0], "range": [1.3, 1.1, 0.9], "range_without_RPBE": [0.3, 0.3, 0.2]}}, "from_the_gas": {"about": "Of an ideal gas that is trapped at every collision, and then either leaves or takes this step, on 15 sites a nm². It assumes a free way to where the path begins, which may be a ready hole in the layer, so the real chance may be orders of magnitude lower.", "collisions_per_site_and_s_at_10_Pa": [4000.0, 3700.0, 3400.0], "log10_chance_per_collision_if_the_way_in_is_free": {"rev-vdW-DF2": [0.0, 0.0, 0.0], "r²SCAN+rVV10": [0.0, 0.0, 0.0], "optB88-vdW": [0.0, 0.0, 0.0], "RPBE": [-37.0, -32.5, -29.2], "range": [37.0, 32.5, 29.2], "range_without_RPBE": [0.0, 0.0, 0.0]}}}, "in_rev-vdW-DF2": {"apart": {"Ru(acac)3*": "H to 1 Ru; O to 1 Ru (×3); C to 1 Ru (×3)"}, "along_the_path": {"before": {"eV_against_the_top_on_the_structures_mesh": -0.36, "parting_C25–H27_Å": 1.1, "bonded": "H to 1 Ru; O to 1 Ru (×3); C to 1 Ru (×3)"}, "top": {"eV_against_the_top_on_the_structures_mesh": 0.0, "parting_C25–H27_Å": 1.45, "bonded": "C to 1 Ru (×4); H to 1 Ru; O to 1 Ru (×3)"}, "after": {"eV_against_the_top_on_the_structures_mesh": -0.58, "parting_C25–H27_Å": 2.33, "bonded": "C to 1 Ru (×4); H to 3 Ru; O to 1 Ru (×3)"}}, "at_the_top": {"bonds_to_the_slab_Å": {"C25–Ru(s)": [2.32], "H27–Ru(s)": [1.73], "O29–Ru(s)": [2.17], "C34–Ru(s)": [2.19], "O35–Ru(s)": [2.17], "C36–Ru(s)": [2.25], "C38–Ru(s)": [2.23], "O43–Ru(s)": [2.09]}, "own_bonds_Å": {"C2–C6": 1.51, "Ru1–O7": 2.01, "C6–O7": 1.29, "C6–C8": 1.4, "C8–C10": 1.41, "C10–C11": 1.51, "Ru1–O15": 2.0, "C10–O15": 1.28, "C16–C20": 1.51, "Ru1–O21": 2.01, "C20–O21": 1.28, "C20–C22": 1.41, "C22–C24": 1.39, "C24–C25": 1.5, "Ru1–O29": 2.06, "C24–O29": 1.32, "C30–C34": 1.51, "Ru1–O35": 2.04, "C34–O35": 1.4, "C34–C36": 1.44, "C36–C38": 1.47, "C38–C39": 1.52, "Ru1–O43": 2.1, "C38–O43": 1.42}, "bader_charge_e": -1.24, "bader_charges_e": {"Ru1": 1.47, "C2": 0.02, "C6": 0.72, "O7": -1.08, "C8": -0.06, "C10": 0.73, "C11": 0.02, "O15": -1.08, "C16": 0.02, "C20": 0.74, "O21": -1.07, "C22": -0.04, "C24": 0.65, "C25": -0.17, "O29": -1.09, "C30": 0.02, "C34": 0.41, "O35": -1.02, "C36": -0.1, "C38": 0.36, "C39": 0.03, "O43": -1.0}, "work_function_eV": {"the_layer_alone": 3.94, "with_it": 3.47}, "moment_of_the_cell_μB": 0.32, "wavenumbers_cm-1": "925i 54 56 65 69 73 83 91 101 105 106 117 134 172 180 181 183 189 203 216 220 228 241 249 257 262 265 284 285 290 314 324 337 363 377 398 419 429 445 454 454 482 492 498 528 540 548 576 605 620 638 643 656 672 727 748 766 781 782 800 847 915 915 924 925 935 979 986 998 1000 1000 1003 1010 1013 1014 1025 1035 1088 1120 1165 1177 1186 1229 1243 1259 1323 1327 1341 1346 1346 1348 1369 1370 1383 1395 1403 1404 1418 1418 1421 1422 1424 1426 1447 1461 1495 1506 1508 1650 2788 2885 2898 2929 2935 2944 2944 2978 2995 2995 2996 2997 2999 3023 3039 3043 3044 3075 3092 3101", "to_the_nearest_spectators_Å": ["H41–H(l) 2.10", "H37–H(l) 2.13", "H41–H(l) 2.16"], "structure_Å": "Ru1 0.00 0.00 3.23; C2 -3.12 0.91 6.03; H3 -3.35 0.54 7.03; H4 -2.91 1.99 6.08; H5 -4.01 0.79 5.39; C6 -1.95 0.20 5.41; O7 -1.55 0.70 4.30; C8 -1.40 -0.93 6.04; H9 -1.85 -1.22 6.99; C10 -0.34 -1.72 5.57; C11 0.13 -2.91 6.37; H12 -0.43 -3.02 7.31; H13 1.20 -2.81 6.60; H14 0.01 -3.82 5.77; O15 0.31 -1.54 4.48; C16 2.06 2.93 5.59; H17 1.69 3.90 5.96; H18 3.05 3.10 5.13; H19 2.20 2.24 6.43; C20 1.13 2.32 4.58; O21 1.21 1.05 4.45; C22 0.23 3.16 3.87; H23 0.12 4.17 4.25; C24 -0.55 2.83 2.76; C25 -1.61 3.78 2.30; H26 -1.36 4.83 2.48; H27 -2.35 3.09 1.26; H28 -2.52 3.58 2.91; O29 -0.44 1.68 2.12; C30 -1.98 -3.27 2.74; H31 -1.81 -4.36 2.69; H32 -2.05 -2.95 3.80; H33 -2.97 -3.07 2.28; C34 -0.90 -2.49 2.05; O35 -1.22 -1.13 2.05; C36 0.46 -2.97 2.09; H37 0.56 -3.97 2.52; C38 1.70 -2.20 2.03; C39 2.77 -2.56 3.06; H40 2.43 -2.25 4.06; H41 3.71 -2.04 2.83; H42 2.97 -3.64 3.05; O43 1.47 -0.80 1.97; Ru(s) -1.69 4.07 0.00; Ru(s) -0.34 1.72 -0.04; Ru(s) -0.35 -3.03 -0.01; Ru(s) -1.64 -0.67 -0.03; Ru(s) 2.36 -2.91 0.03; Ru(s) 1.08 -0.59 -0.08; H(l) 4.29 -0.03 2.61; H(l) -0.16 -5.91 3.03; H(l) 5.53 -2.62 1.82"}}, "notes": ["In RPBE the reactant lies above the free molecule at this structure, so barriers and rates from that state mean little there."], "doubts": ["The barrier to getting through the layer from the gas has no estimate here, and may be what limits this step."], "run_times": ["a search for a fragment's layers with the learned potential PET-MAD (226 atoms): 10,704 s on 16 vCPUs (Intel Xeon).", "anneals by molecular dynamics, and relaxations with a learned potential, and not DFT (135 atoms): 121 s on one shared H100.", "relaxations with a learned potential, and not DFT (135 atoms): 3 s on one shared H100.", "rev-vdW-DF2 relaxation of a slab in our DFT code, 4 runs (135 atoms): 210 to 1,874 s each on 16 vCPUs (AMD EPYC, Intel Xeon).", "rev-vdW-DF2 single point on a slab in our DFT code, with a search for lower electronic states, 3 runs (135 atoms): 67 to 3,025 s each on 16 vCPUs (AMD EPYC, Intel Xeon).", "a search for a fragment's poses with the learned potential PET-MAD (143 atoms): 813 s on 16 vCPUs (AMD EPYC).", "a search for a step's saddles with the learned potential PET-MAD, 2 runs (143 to 178 atoms): 1,816 to 2,492 s each on 16 vCPUs (AMD EPYC).", "a search for a fragment's poses among spectators with the learned potential PET-MAD (178 atoms): 1,124 s on 16 vCPUs (AMD EPYC).", "rev-vdW-DF2 search for a saddle and its ends in our DFT code, with the learned potential PET-MAD choosing the steps (178 atoms): 3,867 s on 16 vCPUs (AMD EPYC).", "r²SCAN+rVV10 single point on a slab in our DFT code, with a search for lower electronic states (135 atoms): 486 s on 16 vCPUs (AMD EPYC).", "optB88-vdW single point on a slab in our DFT code, with a search for lower electronic states (135 atoms): 253 s on 16 vCPUs (Intel Xeon).", "RPBE single point on a slab in our DFT code, with a search for lower electronic states (135 atoms): 180 s on 16 vCPUs (Intel Xeon).", "rev-vdW-DF2 single point on a slab in our DFT code, with a search for lower electronic states (178 atoms): 461 s on 32 vCPUs (AMD EPYC).", "r²SCAN+rVV10 single point on a slab in our DFT code, with a search for lower electronic states (178 atoms): 2,464 s on 32 vCPUs (Intel Xeon).", "optB88-vdW single point on a slab in our DFT code, with a search for lower electronic states (178 atoms): 753 s on 32 vCPUs (AMD EPYC).", "RPBE single point on a slab in our DFT code, with a search for lower electronic states (178 atoms): 378 s on 32 vCPUs (AMD EPYC).", "rev-vdW-DF2 force constants of an adsorbate by finite differences in our DFT code, 8 runs (178 atoms): 2,624 to 5,722 s each on 16 vCPUs (AMD EPYC, Intel Xeon)."]}